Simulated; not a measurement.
{"formula": "Ag2CoAlF7", "space_group": "P-1", "property": "relaxed structure and formation energy", "method": {"name": "r²SCAN+U (U = 2.3 eV on Co)", "program": "dft", "known_error": "On oxides and halides with a U in our tests, it missed measured formation enthalpies by 0.03 eV per atom and volumes by 1% on average. Its competing phases and elements may have used any of our builds. Put on one zero, their energies agreed within 0.13 meV per atom in nine of ten, but about one magnetic run in fifty ended in another state."}, "notes": ["The hull is built from a list of measured and predicted phases of these elements, in the same method. Most of those were relaxed by a learned potential and then loosely by DFT, which in a few left the potential's cell as it was.", "The energies of the metals with a U, and of O₂, F₂ and Cl₂, each have a shift that is fitted to measured formation enthalpies.", "In our tests on fluorides of Cr and Co, the method favoured the metal's higher valence by about 0.2 eV per metal atom, which bears on the energy above the hull.", "A label such as Ag1 counts that element's sites, in the structure's order.", "The formation energy is relative to fcc Ag, Co's fitted energy, fcc Al and F₂'s fitted energy.", "Our list of phases has no other structure of this formula, so none was compared.", "In our tests on five chlorides and bromides, the gap in r²SCAN with a U was up to 1.5 eV too narrow. We have tested no fluoride, whose gap may be several eV too narrow.", "r²SCAN+U can choose the wrong magnetic order, or give one to a crystal that really has none.", "With a U, an order of the d orbitals can distort a crystal far more than it really does."], "caution": "Some of these results are doubtful; see the notes after them.", "values": {"formation_energy_eV_per_atom": -2.499, "energy_above_hull_meV_per_atom": 6, "band_gap_eV": 2.22, "gap_is_direct": true, "least_direct_gap_eV": 2.22, "density_g_per_cm3": 5.19, "volume_Å3_per_atom": 12.64, "magnetic_order": "ferrimagnetic", "kind_of_order_is_decided_in_this_method": true, "net_moment_μB_per_formula_unit": 0.0, "dimensions_of_bonding": 3, "is_polar": false, "nearest_neighbours_Å": {"Al–F": 1.8, "Co–F": 2.02, "Ag–F": 2.36}, "neighbours": {"Ag1 and Ag4": "6 F at 2.36 to 2.75 Å [2 more F at 2.98 to 3.02 Å]", "Ag2 and Ag3": "8 F at 2.37 to 2.73 Å [AgF₈ hexagonal bipyramid]", "Co1 and Co2": "6 F at 2.02 to 2.04 Å [CoF₆ octahedron, angles 85 to 95°]", "Al1 and Al2": "6 F at 1.80 to 1.82 Å [AlF₆ octahedron]", "F1": "2 Co at 2.02 and 2.03 Å (126° apart) and 2 Ag at 2.71 and 2.72 Å", "F2 and F7": "1 Al at 1.80 Å, 1 Co at 2.03 to 2.04 Å (Al–F–Co 144 to 145°) and 1 Ag at 2.55 to 2.57 Å", "F3 and F5": "1 Al at 1.82 Å and 3 Ag at 2.36 to 2.60 Å", "F4 and F6": "1 Al at 1.80 Å, 1 Co at 2.03 Å (Al–F–Co 143 to 144°) and 2 Ag at 2.70 to 2.75 Å"}, "shortest_distances_of_other_pairs_Å": {"Ag–Ag": 3.61, "Ag–Al": 3.61, "Co–Co": 3.61, "Ag–Co": 3.63, "Co–Al": 3.63}, "lowest_mixture_of_other_formulas": [{"formula": "Ag2AlF5", "space_group": "Immm", "share_of_atoms": 0.727, "formation_energy_eV_per_atom": -2.558, "structure_is_from": "Alexandria"}, {"formula": "CoF2", "space_group": "P4_2/mnm", "share_of_atoms": 0.273, "formation_energy_eV_per_atom": -2.363, "structure_is_from": "the Materials Project"}], "energy_above_that_mixture_meV_per_atom": 6}, "structure": {"cell": {"a": 7.215, "b": 7.265, "c": 7.282, "alpha": 88.22, "beta": 60.38, "gamma": 60.71}, "sites": [["Ag", "1a", 0, 0, 0], ["Ag", "1b", 0, 0, 0.5], ["Ag", "1c", 0, 0.5, 0], ["Ag", "1d", 0.5, 0, 0], ["Co", "1g", 0, 0.5, 0.5], ["Co", "1h", 0.5, 0.5, 0.5], ["Al", "1e", 0.5, 0.5, 0], ["Al", "1f", 0.5, 0, 0.5], ["F", "2i", 0.1294, 0.6218, 0.6202], ["F", "2i", 0.2336, 0.1835, 0.4813], ["F", "2i", 0.2659, 0.7945, 0.1255], ["F", "2i", 0.2725, 0.435, 0.1811], ["F", "2i", 0.3115, 0.1271, 0.7952], ["F", "2i", 0.3852, 0.8205, 0.5623], ["F", "2i", 0.3984, 0.5127, 0.8163]], "relaxed_in": "r²SCAN+U (U = 2.3 eV on Co)", "before_relaxation": {"source": "a calculated one from the Materials Cloud three-dimensional crystals database, as copied in the data set Massive Atomic Diversity", "space_group": "Imma", "cell": {"a": 7.138, "b": 10.087, "c": 7.672}, "sites": [["Ag", "4a", 0, 0, 0], ["Ag", "4c", 0.25, 0.25, 0.25], ["Co", "4d", 0.25, 0.25, 0.75], ["Al", "4b", 0, 0, 0.5], ["F", "4e", 0, 0.25, 0.8599], ["F", "8h", 0, 0.0844, 0.2874], ["F", "16j", 0.1831, 0.1126, 0.5677]]}}, "notes_on_the_results": {"notes": ["A learned potential took the relaxation's first steps, and DFT finished it. Its relaxation looked for no distortion of lower symmetry, except any that an order of spins or orbitals brings. A separate calculation of its harmonic phonons, in the same method, gave an imaginary mode. That may mean that the crystal would distort at 0 K, but in a metal or a magnet it can also be only an error of that calculation. These values are for the structure as given.", "The crystal's structure is within 0.1 Å of space group C2/c.", "The crystal's relaxation began in space group Imma with 22 atoms in the primitive cell, and didn't keep that symmetry.", "Through their 6 F, Ag1 and Ag4 each share edges with 4 Ag and 2 Al, and corners with 2 Ag (Ag–F–Ag 94°), 2 Co and 2 Al. Through their 8 F, Ag2 and Ag3 each share edges with 2 Ag, 4 Co and 2 Al, and corners with 4 Ag and 2 Al. Through its 6 F, each Co shares edges with 4 Ag, and corners with 2 Ag, 2 Co (Co–F–Co 126°) and 4 Al. Through its 6 F, each Al shares edges with 4 Ag, and corners with 4 Ag and 4 Co.", "Its opposed Co moments are equal, as in an antiferromagnet, and it counts as ferrimagnetic only because no symmetry relates their sites.", "Occupations of the d shells' natural orbitals, out of 1 for each spin, with U = 2.3 eV on Co: Co1, majority 1.00 × 5 and minority 1.00 × 2, 0.09, 0.08, 0.03; Co2, majority 1.00 × 5 and minority 1.00 × 2, 0.09, 0.08, 0.03.", "The electrons with a U may settle in several states, and this is the lowest that a search found in this cell. The orbitals with a U have less symmetry than the starting structure, and the atoms were free to follow.", "The band gap is direct, at Γ. Both edges of the gap belong to the spin of the negative moments."]}, "run_times": {"relaxation_and_ground_state": ["The learned potential PET-OMat, first guess at the structure, which DFT may not use (22 atoms): 11 s on 4 vCPUs (AMD EPYC).", "r²SCAN+U single point, 3 runs (22 atoms): from 21 s to 44 s (both of those: 45 k-points, spin-polarised) on 4 vCPUs (AMD EPYC), summing to 88 s.", "r²SCAN+U single point, 22 runs (spin-polarised): from 5 s (22 atoms, 3×3×3 k-mesh, light settings) to 1.7 min (44 atoms, 75 k-points) on 16 vCPUs, summing to 11 min.", "r²SCAN+U search for the lowest filling of the orbitals, 3 runs (22 atoms, spin-polarised, light settings): from 29 s (12 k-points) to 5.1 min (2×2×2 k-mesh) on 4 vCPUs (AMD EPYC), summing to 9.5 min.", "r²SCAN+U relaxation, 5 runs (22 atoms, spin-polarised): from 15 s (48 k-points, 2 steps) to 61 s (45 k-points, 9 steps) on 16 vCPUs, summing to 3.3 min.", "r²SCAN+U single point with band energies, 2 runs (22 atoms, 150 k-points, spin-polarised): 28 s (bands at 7 k-points) and 46 s (bands at 112 k-points) on 16 vCPUs (AMD EPYC).", "Together these used 4.9 vCPU-hours."]}}